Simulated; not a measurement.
{"formula": "SrPdAuGa2", "space_group": "I-4m2", "property": "relaxed structure and formation energy", "method": {"name": "r²SCAN", "program": "dft", "known_error": "On alloys and other crystals with few anions or none in our tests, it missed measured formation enthalpies by 0.05 eV per atom and volumes by 1.5% on average. Its competing phases and elements may have used any of our builds. Put on one zero, their energies agreed within 0.13 meV per atom in nine of ten, but about one magnetic run in fifty ended in another state."}, "notes": ["A learned potential took the relaxation's first steps, and DFT finished it. No distortion of lower symmetry was looked for, except any that an order of spins or orbitals brings, so the crystal may be unstable against one.", "The values with spin–orbit coupling rest on a further run, with no atom moved. All the others leave it out.", "The hull is built from a list of measured and predicted phases of these elements, in the same method. Most of those were relaxed by a learned potential and then loosely by DFT, which in a few left the potential's cell as it was.", "In our tests the cohesive energies of 22 transition metals missed by 0.4 eV per atom on average, and a compound carries its elements' errors in proportion.", "The states at the Fermi level are averaged over about 0.1 eV.", "The formation energy is relative to fcc Sr (ferromagnetic in r²SCAN, unlike the real metal; the moments lower that metal by about 8 meV per Sr atom), fcc Pd (ferromagnetic in r²SCAN, unlike the real metal; the moments lower that metal by about 10 meV per Pd atom), fcc Au and α-Ga."], "values": {"formation_energy_eV_per_atom": -0.672, "energy_above_hull_meV_per_atom": 41, "cohesive_energy_eV_per_atom": 3.67, "band_gap_eV": 0.0, "states_at_fermi_level_per_eV_per_atom": 0.4, "unenhanced_sommerfeld_coefficient_mJ_per_K2_per_mol_of_atoms": 0.94, "density_g_per_cm3": 8.45, "volume_Å3_per_atom": 20.84, "magnetic_order": "none", "formation_energy_with_spin_orbit_eV_per_atom": -0.679, "band_gap_with_spin_orbit_eV": 0.0, "states_at_fermi_level_with_spin_orbit_per_eV_per_atom": 0.4, "dimensions_of_bonding": 3, "is_polar": false, "nearest_neighbours_Å": {"Au–Ga": 2.57, "Pd–Ga": 2.57, "Sr–Pd": 3.39}, "neighbours": {"Sr": "4 Pd at 3.39 Å, 4 Au at 3.39 Å and 10 Ga (8 at 3.48 and 2 at 3.70 Å)", "Pd": "4 Ga at 2.57 Å, 4 Au at 3.22 Å and 4 Sr at 3.39 Å", "Au": "4 Ga at 2.57 Å, 4 Pd at 3.22 Å and 4 Sr at 3.39 Å", "Ga": "2 Pd at 2.57 Å, 2 Au at 2.57 Å, 1 Ga at 2.64 Å and 5 Sr (4 at 3.48 and 1 at 3.70 Å)"}, "lowest_mixture_of_other_formulas": [{"formula": "SrPd3Ga2", "space_group": "P6/mmm", "share_of_atoms": 0.4, "formation_energy_eV_per_atom": -0.812, "structure_is_from": "OQMD"}, {"formula": "SrAu2Ga2", "space_group": "P4/nmm", "share_of_atoms": 0.333, "formation_energy_eV_per_atom": -0.64, "structure_is_from": "the Materials Project"}, {"formula": "SrAuGa3", "space_group": "Cmcm", "share_of_atoms": 0.167, "formation_energy_eV_per_atom": -0.593, "structure_is_by_analogy": true}, {"formula": "SrAuGa", "space_group": "Imm2", "share_of_atoms": 0.1, "formation_energy_eV_per_atom": -0.726, "structure_is_from": "OQMD"}], "energy_above_that_mixture_meV_per_atom": 38}, "structure": {"cell": {"a": 4.559, "c": 10.028}, "sites": [["Sr", "2a", 0, 0, 0], ["Pd", "2c", 0, 0.5, 0.25], ["Au", "2d", 0, 0.5, 0.75], ["Ga", "4e", 0, 0, 0.3685]], "relaxed_in": "r²SCAN", "before_relaxation": {"source": "a calculated one from the Alexandria database", "space_group": "I-4m2", "cell": {"a": 4.614, "c": 10.091}, "sites": [["Sr", "2a", 0, 0, 0], ["Pd", "2c", 0, 0.5, 0.25], ["Au", "2d", 0, 0.5, 0.75], ["Ga", "4e", 0, 0, 0.3688]]}}, "notes_on_the_results": {"notes": ["The crystal lies 41 meV per atom above another structure of this formula, one from OQMD in space group P4/nmm. That structure has a formation energy of −0.713 eV per atom and 20.7 Å³ per atom, and is listed with 10 atoms in its primitive cell. On its own mesh of k-points, that structure's gap is zero in r²SCAN.", "No lower state came from starting with parallel spins."]}, "run_times": {"relaxation_and_ground_state": ["The learned potential PET-MAD, first guess at the structure, which DFT may not use (5 atoms): 13 s on 4 vCPUs (Intel Xeon).", "r²SCAN single point, 5 runs (5 atoms): from 10 s (400 k-points, light settings) to 35 s (864 k-points) on 4 vCPUs (Intel Xeon), summing to 99 s.", "r²SCAN relaxation (5 atoms, 400 k-points, 5 steps): 13 s on 4 vCPUs (Intel Xeon).", "r²SCAN single point with band energies (5 atoms, 432 k-points, bands at 199 k-points): 57 s on 4 vCPUs (Intel Xeon).", "r²SCAN single point with density of states (5 atoms, 243 k-points, 1,944-point k-mesh for the density of states): 20 s on 4 vCPUs (Intel Xeon).", "r²SCAN+SOC single point with density of states (5 atoms, 243 k-points, 1,944-point k-mesh for the density of states): 26 s on 16 vCPUs (Intel Xeon).", "Together these used 20 vCPU-minutes."]}}